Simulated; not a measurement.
{"formula": "MgO", "space_group": "Fm-3m", "property": "relaxed structure and ground state", "method": {"name": "r²SCAN+rVV10", "program": "dft", "in_general": "The crystal is relaxed with density functional theory in a plane-wave PAW code, using r²SCAN+rVV10, with spin. That is r²SCAN, a meta-GGA functional, with the nonlocal rVV10 term for dispersion forces. DFT starts from a learned potential's guess (PET-MAD or PET-OMat) where that lies near the starting structure, and from the starting structure too where the guess goes far. A few collinear magnetic orders are tried wherever a moment survives, and the relaxation keeps the starting symmetry unless such an order lowers it. All this is at 0 K, for perfectly ordered crystals, without zero-point energy, spin–orbit coupling or a Hubbard U."}, "structure": {"cell": {"a": 4.195}, "sites": [["Mg", "4a", 0, 0, 0], ["O", "4b", 0.5, 0.5, 0.5]], "relaxed_in": "r²SCAN+rVV10", "starting_structure": "a measured one from the Crystallography Open Database", "before_relaxation": {"space_group": "Fm-3m", "cell": {"a": 4.212}, "sites": [["Mg", "4a", 0, 0, 0], ["O", "4b", 0.5, 0.5, 0.5]]}}, "values": {"volume_Å3_per_atom": 9.23, "density_g_per_cm3": 3.63, "formation_energy_eV_per_atom": -3.026, "cohesive_energy_eV_per_atom": 5.36, "band_gap_eV": 5.71, "least_direct_gap_eV": 5.71, "magnetic_order": "none"}, "measured": ["Measured at 298 K: a = 4.212 Å (Fiquet et al., Physics and Chemistry of Minerals, 1999; COD 9006768). The relaxed volume is 1.2% smaller."], "notes_on_the_results": {"notes": ["Relaxed MgO: space group Fm-3m, 2 atoms in the primitive cell, 9.23 Å³ per atom, 3.63 g/cm³", "Neighbours: Mg has 6 O at 2.10 Å [MgO₆ octahedron]. O has 6 Mg at 2.10 Å. The shortest Mg–Mg distance is 2.97 Å.", "Formation energy: −3.026 eV per atom, from hcp Mg (space group P6_3/mmc) and O₂ molecules.", "Cohesive energy: 5.36 eV per atom, from free atoms. The elements' own are Mg 1.82, O 2.85.", "Magnetism: no moments survive from a start with parallel spins.", "Band gap (r²SCAN+rVV10): 5.71 eV, direct, at Γ."]}, "run_times": {"this_calculation": ["r²SCAN+rVV10 single point, 2 runs (2 atoms): 1 s (2,000 k-points) and 2 s (8×8×8 k-mesh, spin-polarised) on 4 vCPUs (Intel Xeon).", "r²SCAN+rVV10 relaxation (2 atoms, 8×8×8 k-mesh, 4 steps): 8 s on 4 vCPUs (Intel Xeon).", "r²SCAN+rVV10 single point with band energies, 2 runs (2 atoms, 8×8×8 k-mesh): 4 s (bands at 108 k-points) and 8 s (bands at 2 k-points) on 4 vCPUs (Intel Xeon).", "Together these used 92 vCPU-seconds."]}}